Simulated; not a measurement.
{"property": "XPS core-level shifts at a defect", "host": "wurtzite GaN", "formula": "GaN", "space_group": "P6_3mc", "defect": "Cd on a site of Ga next to F on a site of N", "symbol": "Cd_Ga–F_N(-1)", "charge": -1, "series": ["Core-level shifts of F in wurtzite GaN", "Core-level shifts of Cd in wurtzite GaN", "Core-level shifts of the host's atoms around a guest on a site of Ga next to F on a site of N in wurtzite GaN"], "method": "Every value is calculated by DFT, and not measured, in the plane-wave PAW program VASP 6.6.1. The cell has 156 sites, on a lattice from r²SCAN in our DFT code, with one mean-value k-point, a cutoff of 410 eV, a finer grid for the density than usual and the PAW files Cd, F, Ga_d_GW and N. The start is the lowest state of this charge in an earlier search of many sites, shapes and spins, in r²SCAN and HSE06. Its relaxation is in the meta-GGA r²SCAN, as a closed shell. That state's bonds, charges and core levels are used to choose at most three atoms, within 5.5 Å of the defect. On that structure, r²SCAN, the screened hybrid HSE06 and the GGA PBEsol give each one's binding energy as the difference of two total energies (ΔSCF), without and with a whole core hole. Its electron leaves the cell, the valence electrons relax, and the atoms and the other core electrons are held. The hole has no spin, and there is no spin–orbit coupling. Such an energy holds a constant of the PAW file, so only its shift is given, from a reference in the same supercell. Our own code aligns each cell with the perfect one by its far atoms' core levels, and takes out the potential of a charged defect's images, as Kumagai and Oba's point charges (Phys. Rev. B 89, 195205) in the crystal's calculated static permittivity. Bader charges are from critic2, with the smooth valence density summed in the whole density's basins, so they can differ from all-electron ones. The warm-ups start from neutral atoms' density, which in a charged cell draws a harmless warning from VASP's mixer (BRMIX).", "definitions": "A positive shift is to a higher binding energy. It's that between two peaks of one sample, with one Fermi level, in the limit of few defects. A defect that moves the Fermi level also moves all the peaks together, which isn't counted. A charged defect's own potential is counted, with no screening by free carriers or by a nearby defect of the other sign. The initial-state part is from the Kohn–Sham core level in the ground state, and the screening part is the rest, which is negative where the electrons screen the hole better than at the reference. The final state is the one that an SCF with a closed shell reached, and there are no satellites, widths or intensities. Few atoms lie beside a dilute defect, so a shift doesn't show that its peak could be seen. A small v is a vacancy.", "lab_check": "This method missed its lab check, whose mark was a mean miss of 25%. On 36 shifts of a host's atom with one or two known bonds changed, r²SCAN's mean miss was 0.63 eV, or 56% of the measured shifts' mean size (59% in HSE06 and 52% in PBEsol). Of the 34 that were measured at 0.3 eV or more, it gave 33 the right sign and 1 almost no shift, but it gave the smaller shift of Si–H in silicon the wrong sign. All are lines of O, C, Si, Ge or As, so no metal's line was checked, and none was measured at a lone defect in a bulk crystal. They are of the same bond at a surface, at an interface or in a film, where its strain, screening and charge differ. Our shift was too large in 13 of the 14 where our defect was charged (mostly O–H), and too small in 15 of the 22 where it was neutral. On 6 shifts between two forms of a guest, mostly in heavily doped or implanted samples, r²SCAN's mean miss was 2.55 eV (89%), with every sign right. Most of that miss is from two shifts in SiO₂ between forms of opposite charge, which it made about 2.5 times too large.", "known_error": "In our tests in r²SCAN, a cell about twice as large moved 35 shifts at 16 charged defects by a mean 0.02 eV (1.5% of their mean size) and at most 0.08, and 12 shifts at 6 neutral ones by a mean 0.04 eV (6%) and at most 0.15, at a deep defect in silicon. A cutoff of 600 eV with harder PAW files for the light elements moved 20 shifts by a mean 0.01 eV (0.7%). Like atoms' core levels in the perfect cells differ by up to 0.04 eV, and mostly by under 0.01, so a shift of under 0.1 eV means little. Searching 61 defects again, with three times the random moves, found a lower state at 7 of their 183 stable charges (4%).", "lines": [{"line": "F 1s", "atom": "F1", "which": "the defect's own F", "neighbours_in_r²SCAN": "2 Ga at 1.88 to 2.03 Å and 1 Cd at 2.24 Å", "Bader_charge_in_r²SCAN_e": -0.83, "against": "the line of F_N(+2) in the same crystal", "shift_eV": {"r²SCAN": -2.54, "HSE06": -2.64, "PBEsol": -2.38}, "agreement_between_methods": "The three methods agree on the sign. They span 0.26 eV, or 10% of their mean size.", "parts_in_r²SCAN_eV": {"initial_state": -2.74, "screening": 0.2}, "alignment_and_images_included_in_r²SCAN_eV": -0.99, "reference_sites_in_r²SCAN": [{"neighbours": "4 Ga at 2.19 to 2.28 Å", "Bader_charge_e": -0.83}]}, {"line": "Cd 3d", "atom": "Cd2", "which": "the defect's own Cd", "neighbours_in_r²SCAN": "3 N at 2.17 to 2.26 Å and 1 F at 2.24 Å", "Bader_charge_in_r²SCAN_e": 0.93, "against": "the line of Cd_Ga(-1) in the same crystal", "shift_eV": {"r²SCAN": 0.21, "HSE06": 0.19, "PBEsol": 0.18}, "agreement_between_methods": "The three methods agree on the sign. They span 0.03 eV, or 16% of their mean size.", "parts_in_r²SCAN_eV": {"initial_state": 0.34, "screening": -0.13}, "alignment_and_images_included_in_r²SCAN_eV": 0.01, "reference_sites_in_r²SCAN": [{"neighbours": "4 N at 2.18 Å", "Bader_charge_e": 0.98}]}, {"line": "Ga 2p", "atom": "Ga4", "which": "the Ga whose bonds the defect changes most, or one of several such, which is on or near a site of its own, 1.9 Å from the nearest part of the defect", "neighbours_in_r²SCAN": "1 F at 1.88 Å and 3 N at 1.90 to 1.92 Å", "Bader_charge_in_r²SCAN_e": 1.67, "against": "the line of Ga in the perfect crystal", "shift_eV": {"r²SCAN": 0.22, "HSE06": 0.22, "PBEsol": 0.16}, "agreement_between_methods": "The three methods agree on the sign. They span 0.06 eV, or 30% of their mean size.", "parts_in_r²SCAN_eV": {"initial_state": 0.16, "screening": 0.06}, "alignment_and_images_included_in_r²SCAN_eV": -0.33, "reference_sites_in_r²SCAN": [{"neighbours": "4 N at 1.95 Å", "Bader_charge_e": 1.61}]}], "structure_in_r²SCAN": {"shape": "One F lies between the sites, with 2 Ga at 1.88 to 2.03 Å and 1 Cd at 2.24 Å. One Cd lies on a 4-fold site of Ga, with 3 N at 2.17 to 2.26 Å and 1 F at 2.24 Å. A 4-fold site of N is empty, 1.23 Å from the F and 1.86 Å from the Cd. Those two atoms are 2.24 Å apart.", "largest_force_eV_per_Å": 0.04, "triplet_above_the_closed_shell_at_this_structure_and_k_point_eV": 2.06, "nearest_and_most_shifted_atoms": {"columns": "atom, x, y and z (Å from the defect's middle), Bader charge (e), and initial-state shift (eV; Cd 3d, F 1s, Ga 2p and N 1s) from its own site in the perfect crystal, or for one of the defect's own atoms from its reference", "rows": ["F1 0.620 0.389 -0.729 -0.83 -2.74", "Cd2 -1.080 0.188 0.714 +0.93 +0.34", "Ga3 0.484 -2.221 0.703 +0.88 -0.59", "Ga4 0.470 -0.538 -2.354 +1.67 +0.16", "Ga5 2.057 0.310 0.709 +1.49 +0.06", "N6 -2.900 -0.688 -0.080 -1.58 -0.87", "N7 -1.124 0.328 2.881 -1.58 -0.91", "N8 -1.138 2.321 -0.026 -1.58 -1.07", "N9 2.105 2.194 0.057 -1.59 -0.48", "N10 2.130 0.362 -2.720 -1.61 -0.42", "Ga11 2.058 2.156 -1.916 +1.63 -0.25", "N12 -1.193 0.356 -2.669 -1.61 -0.33", "Ga13 -1.134 2.184 -1.928 +1.62 -0.47", "Ga14 0.463 3.101 0.647 +1.61 -0.52", "Ga15 -2.745 -2.439 0.648 +1.61 -0.51", "Ga16 0.473 -0.608 3.316 +1.62 -0.53", "N17 0.464 -2.447 2.691 -1.62 -0.63", "Ga18 -2.714 3.108 0.646 +1.61 -0.54"]}, "references": {"Cd_Ga(-1)": "One Cd lies on a 4-fold site of Ga, with 4 N at 2.18 Å.", "F_N(+2)": "One F lies on a 4-fold site of N, with 4 Ga at 2.19 to 2.28 Å."}, "primitive_cell_Å": ["3.1839 0.0000 0.0000", "-1.5920 2.7574 0.0000", "0.0000 0.0000 5.1846"], "supercell_matrix": [[3, -1, 1], [-2, -3, 2], [1, -2, -2]], "nearest_image_Å": 12.6}, "run_times": ["r²SCAN relaxation in VASP, with core levels and a triplet's single point, 3 runs (156 atoms): 1,129 to 2,168 s each on 16 vCPUs (AMD EPYC).", "r²SCAN relaxation of the perfect cell in VASP, with core levels (156 atoms): 701 s on 16 vCPUs (AMD EPYC).", "r²SCAN single point in VASP, and its Bader charges in critic2, 4 runs (156 atoms): 596 to 882 s each on 16 vCPUs (AMD EPYC).", "r²SCAN single points without a core hole and with each, in VASP, from a semilocal warm-up, 5 runs (156 atoms): 727 to 2,289 s each on 16 vCPUs (AMD EPYC, Intel Xeon).", "HSE06 single point without a core hole, in VASP, from a semilocal warm-up, 4 runs (156 atoms): 2,176 to 3,532 s each on 16 vCPUs (AMD EPYC).", "HSE06 single point with a core hole, in VASP, from a semilocal warm-up, 7 runs (156 atoms): 1,786 to 3,754 s each on 16 vCPUs (AMD EPYC, Intel Xeon).", "PBEsol single points without a core hole and with each, in VASP, from a semilocal warm-up, 5 runs (156 atoms): 472 to 1,393 s each on 16 vCPUs (AMD EPYC, Intel Xeon).", "PBEsol single point without a core hole, in VASP, from a semilocal warm-up (156 atoms): 181 s on 16 vCPUs (Intel Xeon)."]}